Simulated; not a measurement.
{"formula": "Ac3WO7", "space_group": "Cmcm", "property": "magnetic ground state among collinear orders", "method": {"name": "r²SCAN+U (U = 3 eV on W)", "program": "dft", "known_error": "On oxides and halides with a U in our tests, it told rightly whether a magnet has a net moment or is an antiferromagnet in 158 of 184, missed measured ordered moments by 0.3 μB on average, and gave an order to 10 of 11 that really have none."}, "notes": ["The moments are spins alone, and a site's is that within a sphere whose radius is about 0.4 of its atom's shortest bond. That holds only a third to three quarters of a 4d or 5d ion's spin.", "The values with spin–orbit coupling rest on a further run, with no atom moved and the spins started along c. All the others leave it out.", "The gap in r²SCAN+U may be too narrow, but a U on Mo or W can also open a gap in a crystal that is really a metal.", "The magnetic orders were compared without spin–orbit coupling, which is strong on W, and can change which is lowest.", "A U can give moments to a compound with one d electron that really has none, as it does the metal SrVO₃, and VO₂, whose ions really pair."], "caution": "Some of these results are doubtful; see the notes after them.", "structure": {"cell": {"a": 7.953, "b": 11.353, "c": 8.01}, "sites": [["Ac", "4a", 0, 0, 0], ["Ac", "8g", 0.2343, 0.2662, 0.25], ["W", "4b", 0, 0.5, 0], ["O", "4c", 0, 0.1314, 0.25], ["O", "4c", 0, 0.4461, 0.25], ["O", "4c", 0, 0.8702, 0.25], ["O", "16h", 0.1845, 0.3836, 0.5242]], "relaxed_in": "r²SCAN+U (U = 3 eV on W)", "starting_structure": "a calculated one from the Alexandria database"}, "values": {"magnetic_order": "antiferromagnetic", "kind_of_order_is_decided_in_this_method": true, "net_moment_μB_per_formula_unit": 0.0, "site_moments_μB": {"W": [0.46, -0.46]}, "with_spin_orbit": {"sizes_of_spin_moments_μB": {"W": 0.44}}, "without_it_on_the_same_k_points": {"sizes_of_spin_moments_μB": {"W": 0.46}}, "list_of_orders": [{"order": "spins opposed in all of the W–W pairs at 4.00 Å and all at 6.93 Å", "energy_meV_per_magnetic_atom": -5.6}, {"order": "spins opposed in all of the W–W pairs at 4.00 Å and half at 6.93 Å", "energy_meV_per_magnetic_atom": -5.5}, {"order": "the ground state's order (spins opposed in all of the W–W pairs at 4.00 Å and none at 6.93 Å)", "energy_meV_per_magnetic_atom": -5.5}, {"order": "spins opposed in half of the W–W pairs at 4.00 Å and none at 6.93 Å", "energy_meV_per_magnetic_atom": -2.6}, {"order": "parallel spins", "energy_meV_per_magnetic_atom": 0}]}, "ground_state": {"method": "r²SCAN+U", "program": "dft", "energy_above_hull_meV_per_atom": 41}, "notes_on_the_results": {"notes": ["By their coarse meshes of k-points, the list's energies can be several meV off.", "The lowest calculated mixture of competing phases rests on the fitted energy of W, with which that metal's compounds are usually off by 0.1 eV for each of its atoms, and seldom by over 0.3. Alloys and other metal-rich compounds of W are left out in r²SCAN+U, and one of them might lower the mixture.", "Spins are opposed in all of the W–W pairs at 4.00 Å. The spins form alternating (001) layers, 4.0 Å apart. The pairs that O bridges at over 140° are W–O–W at 4.00 Å (146°), all opposed.", "This is the lowest state found from ten collinear starts. The list's distances and energies, per W, are from rougher runs with fewer k-points, on the structure relaxed from parallel spins. With the full k-points, and relaxed only where that promised a gain, this state lies 5.5 meV per W below parallel spins. Relaxing this order promised next to no gain, so its structure is the one to which the parallel start relaxed. The order that is lowest in the list has no final run to set against this one, so the pattern of the opposed spins is in doubt. The list leaves out further states, from −2.6 up.", "The electrons with a U may settle in several states, and this is the lowest that a search found in this cell. A run that starts from free atoms' orbitals, with high parallel spins, ends instead in another insulating state. That lies 6 meV per atom above the lowest state that a search of the orbitals finds, with both on a starting guess that a learned potential had relaxed and DFT hadn't."]}}